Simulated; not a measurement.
{"formula": "YAcCu2Ge2", "space_group": "P-3m1", "property": "relaxed structure and formation energy", "method": {"name": "r²SCAN", "program": "dft", "known_error": "On alloys and other crystals with few anions or none in our tests, it missed measured formation enthalpies by 0.05 eV per atom and volumes by 1.5% on average."}, "notes": ["A learned potential took the relaxation's first steps, and DFT finished it. No distortion of lower symmetry was looked for, except any that an order of spins or orbitals brings, so the crystal may be unstable against one.", "The values with spin–orbit coupling rest on a further run, with no atom moved. All the others leave it out.", "The hull is built from a list of measured and predicted phases of these elements, in the same method. Most of those were relaxed by a learned potential and then loosely by DFT, which in a few left the potential's cell as it was.", "In our tests the cohesive energies of 22 transition metals missed by 0.4 eV per atom on average, and a compound carries its elements' errors in proportion.", "The states at the Fermi level are averaged over about 0.1 eV.", "The formation energy is relative to hcp Y (ferromagnetic in r²SCAN, unlike the real metal; the moments lower that metal by about 40 meV per Y atom), fcc Ac, fcc Cu and diamond Ge.", "Our list of phases has no other structure of this formula, so none was compared.", "Actinium has no stable isotope, so this crystal is radioactive."], "structure": {"cell": {"a": 4.284, "c": 8.071}, "sites": [["Y", "1a", 0, 0, 0], ["Ac", "1b", 0, 0, 0.5], ["Cu", "2d", "1/3", "2/3", 0.2153], ["Ge", "2d", "1/3", "2/3", 0.7736]], "relaxed_in": "r²SCAN", "before_relaxation": {"source": "a calculated one from the Alexandria database", "space_group": "P-3m1", "cell": {"a": 4.332, "c": 7.967}, "sites": [["Y", "1a", 0, 0, 0], ["Ac", "1b", 0, 0, 0.5], ["Cu", "2d", "1/3", "2/3", 0.2127], ["Ge", "2d", "1/3", "2/3", 0.7745]]}}, "values": {"formation_energy_eV_per_atom": -0.724, "energy_above_hull_meV_per_atom": 0, "cohesive_energy_eV_per_atom": 4.59, "band_gap_eV": 0.0, "states_at_fermi_level_per_eV_per_atom": 0.24, "unenhanced_sommerfeld_coefficient_mJ_per_K2_per_mol_of_atoms": 0.57, "density_g_per_cm3": 7.62, "volume_Å3_per_atom": 21.38, "magnetic_order": "none", "formation_energy_with_spin_orbit_eV_per_atom": -0.724, "band_gap_with_spin_orbit_eV": 0.0, "states_at_fermi_level_with_spin_orbit_per_eV_per_atom": 0.24, "dimensions_of_bonding": 3, "is_polar": false, "nearest_neighbours_Å": {"Cu–Ge": 2.48, "Y–Cu": 3.02, "Ac–Ge": 3.32}, "neighbours": {"Y": "6 Cu at 3.02 Å and 6 Ge at 3.08 Å", "Ac": "6 Ge at 3.32 Å and 6 Cu at 3.38 Å", "Cu": "3 Ge at 2.48 Å, 3 Y at 3.02 Å and 3 Ac at 3.38 Å", "Ge": "3 Cu at 2.48 Å, 3 Y at 3.08 Å and 3 Ac at 3.32 Å"}, "lowest_mixture_of_other_formulas": [{"formula": "AcCuGe", "space_group": "P6_3/mmc", "share_of_atoms": 0.5, "formation_energy_eV_per_atom": -0.678, "structure_is_by_analogy": true}, {"formula": "YCuGe", "space_group": "P6_3/mmc", "share_of_atoms": 0.5, "formation_energy_eV_per_atom": -0.766, "structure_is_by_analogy": true}], "energy_above_that_mixture_meV_per_atom": -2}, "notes_on_the_results": {"notes": ["No lower state came from starting with parallel spins.", "Its electrons could fill whole bands, but these overlap the next by at least 1.19 eV."]}, "run_times": {"relaxation_and_ground_state": ["The learned potential PET-MAD, first guess at the structure, which DFT may not use (6 atoms): 13 s on 4 vCPUs (AMD EPYC).", "r²SCAN single point, 5 runs (6 atoms): from 11 s (81 k-points, spin-polarised) to 45 s (320 k-points, spin-polarised, light settings) on 4 vCPUs (Intel Xeon), summing to 2.5 min.", "r²SCAN relaxation (6 atoms, 375 k-points, 7 steps): 77 s on 4 vCPUs (Intel Xeon).", "r²SCAN single point with band energies (6 atoms, 405 k-points, bands at 208 k-points): 54 s on 4 vCPUs (Intel Xeon).", "r²SCAN single point with density of states (6 atoms, 196 k-points, 1,568-point k-mesh for the density of states): 41 s on 4 vCPUs (Intel Xeon).", "r²SCAN+SOC single point with density of states (6 atoms, 196 k-points, 1,568-point k-mesh for the density of states): 98 s on 16 vCPUs (Intel Xeon).", "Together these used 48 vCPU-minutes."]}}